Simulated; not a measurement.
{"formula": "RbGe2Br5", "space_group": "Cmcm", "property": "refractive index and optical absorption", "method": {"name": "r²SCAN+rVV10 by independent particles, moved to HSE06's gap, without excitons, local fields, phonons or spin–orbit coupling", "program": "dft", "known_error": "In our tests on 54 crystals with direct gaps over 1.2 eV, it missed the refractive index measured below the gap by 3% on average, while Abbe numbers were about a quarter too high, and absorption near the edge was often only half the measured."}, "notes": ["The onsets share the error of HSE06's gap. In our tests on 31 oxides and halides of Zn, Cd, Ga, In, Ge, Sn or Sb, HSE06's gap was nearly always narrower than the measured one, by 0.55 eV on average.", "Coordinates of k are in the reciprocal axes of the conventional cell.", "The remaining notes are on the crystal's structure and ground state.", "The gap of a halide in r²SCAN+rVV10 is typically 25 to 35% too narrow, by our tests."], "values": {"refractive_index_at_long_wavelengths": 2.4, "electronic_permittivity": 5.77, "refractive_index_at_589_nm": 2.94, "refractive_index_at_589_nm_by_polarisation": {"along a": 3.79, "along b": 2.24, "along c": 2.55}, "birefringence_at_long_wavelengths": 0.574, "birefringence_at_589_nm": 1.544, "abbe_number": null, "onset_of_direct_absorption_at_1_per_μm_eV": 2.22, "onset_above_band_gap_eV": 0.05, "onset_of_direct_absorption_at_10_per_μm_eV": 2.29, "direct_absorption_at_589_nm_per_μm": 0, "efficiency_of_an_ideal_solar_cell_0.5_μm_thick_by_direct_absorption_percent": 17.5}, "structure": {"cell": {"a": 5.558, "b": 12.369, "c": 14.545}, "sites": [["Rb", "4c", 0, 0.008, 0.25], ["Ge", "8f", 0, 0.3588, 0.0652], ["Br", "4c", 0, 0.2967, 0.25], ["Br", "8f", 0, 0.1467, 0.5531], ["Br", "8f", 0, 0.441, 0.6164]], "relaxed_in": "r²SCAN+rVV10", "starting_structure": "a calculated one from the Alexandria database"}, "ground_state": {"method": "r²SCAN+rVV10", "program": "dft", "energy_above_hull_meV_per_atom": 29, "magnetic_order": "none"}, "notes_on_the_results": {"notes": ["Every transition is moved up by 0.44 eV, which makes the least direct gap 2.22 eV, as in HSE06. The band gap in HSE06 is 2.17 eV, and without phonons nothing is absorbed between the two.", "The transition across r²SCAN+rVV10's least direct gap, at the zone-boundary point k = (0.5, 0.5, 0), is forbidden or nearly so: its Kane energy 2|p|²/m is under 0.01 eV. The first transition at that point whose mean Kane energy is 1 eV or more lies 0.10 eV higher. But absorption is strong just above that gap, so the transition across the least direct gap doesn't describe the edge.", "Some polarisation reaches 1 per μm at 2.22 eV, and at 3.58 eV all of them do, a spread of 1.35 eV. By axis, it is first reached at 2.22 eV along a, 3.58 eV along b and 2.62 eV along c.", "Up to 9 eV, the mean ε₂, smoothed by 0.1 eV, has peaks of 5.1 at 2.4 eV, 5.2 at 3.4 eV and 7.1 at 5.5 eV.", "The mean index doesn't rise from 656 nm to 486, where it is 2.72 and 2.64, so it has no Abbe number.", "Sunlight (AM1.5G) offers 11.2 mA/cm² above the band gap of 2.17 eV, of which a film 500 nm thick on a mirror, with no reflection at its front, absorbs 10.2 by direct transitions. With only the radiative loss of a perfect absorber with that gap, a film's efficiency would be 17.5%.", "The remaining notes are on the crystal's structure and ground state.", "The crystal lies 29 meV per atom above another structure of this formula, one built by analogy in space group Ima2."]}, "run_times": {"this_property": ["HSE06 single point with band energies (16 atoms, 24 k-points, bands at 2 k-points): 18 s on 32 vCPUs (Intel Xeon).", "r²SCAN+rVV10 single point with independent-particle optics (16 atoms, 30 k-points, 159 bands, k·p interpolation between the k-points): 2.3 min on 4 vCPUs (Intel Xeon).", "r²SCAN+rVV10 single point with independent-particle optics (16 atoms, 30 k-points, 1 k-point for the optics, 31 empty bands): 56 s on 4 vCPUs (Intel Xeon).", "Together these used 22 vCPU-minutes."]}}